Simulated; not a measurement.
{"series": "Binding of NO₃⁻, to give Co(III) with n × nitrate, at a net charge of +3 − n", "what_changes": "the number of ligands, n", "about": "These values are gathered from the members' own records, and the series may have further members that aren't given here. A pair of members is compared in the methods that have both. The methods disagree on it if two put it in opposite orders, each by more than any stated margin, and it's otherwise too close to tell if one is within that margin. Signs are counted likewise. A percentage is null where the mean size is within the margin. Agreement between methods doesn't show that they're right.", "quantities": [{"quantity": "log₁₀ K of binding, with 12 outer waters", "methods_and_checks": ["Single points in def2-TZVPD and SMD water, with any CCSD(T) in a local approximation (DLPNO) and near its basis limit, on B3LYP-D4's structures and vibrations of the lowest forms that a learned potential proposed, at 25 °C. Any CCSD(T) has ωB97M-V's outer waters. All methods share their arrangements, which scatter by about 6 kJ/mol a solute, so small differences between members may be chance. Against 553 binding constants that were measured, or follow from measured constants, ωB97M-V's values with 12 outer waters were 2.5 powers of ten off on average (50% of their mean size), with a mean error of +1.8. The other methods' average misses were: PBE0-D3(BJ) 3.3, r²SCAN-D4 2.9, CCSD(T) 2.5 (on 131). Between like-charged cases that differ only in the ion or the ligand, the 2741 changes were off by 67% of their measured mean size, and 92% of the 1754 of a power of ten or more had the right sign. Within one oxidation state, the 2708 changes were off by 67% of their measured mean size, and 92% of the 1736 of a power of ten or more had the right sign. The check of ωB97M-V, whose marks were 2 powers of ten, 50% and 85%, was missed."], "members": [{"member": "n = 1", "note": "[Co(H₂O)₆]³⁺ + NO₃⁻ ⇌ [Co(NO₃)(H₂O)₅]²⁺ + H₂O.", "ωB97M-V": 1.3, "PBE0-D3(BJ)": 2.3, "r²SCAN-D4": 3.3, "CCSD(T)": 3.5}, {"member": "n = 2", "note": "[Co(NO₃)(H₂O)₅]²⁺ + NO₃⁻ ⇌ [Co(NO₃)₂(H₂O)₄]⁺ + H₂O.", "ωB97M-V": -1.0, "PBE0-D3(BJ)": -0.5, "r²SCAN-D4": 0.8, "CCSD(T)": -0.1}], "agreement": {"margin": 0.5, "all methods": {"on_each_member's_sign": {"agree": 1, "disagree": 1}, "on_each_pair's_order": {"agree": 1, "disagree": 0}}, "PBE0-D3(BJ) against ωB97M-V": {"on_each_member's_sign": {"agree": 1, "disagree": 0, "too_close_to_tell": 1}, "on_each_pair's_order": {"agree": 1, "disagree": 0}, "mean_difference": 0.75, "mean_absolute_difference_as_percent_of_the_mean_size": 65.2, "mean_absolute_difference_in_changes_between_members_as_percent_of_their_mean_size": 21.7}, "r²SCAN-D4 against ωB97M-V": {"on_each_member's_sign": {"agree": 1, "disagree": 1}, "on_each_pair's_order": {"agree": 1, "disagree": 0}, "mean_difference": 1.9, "mean_absolute_difference_as_percent_of_the_mean_size": 165.2, "mean_absolute_difference_in_changes_between_members_as_percent_of_their_mean_size": 8.7}, "CCSD(T) against ωB97M-V": {"on_each_member's_sign": {"agree": 1, "disagree": 0, "too_close_to_tell": 1}, "on_each_pair's_order": {"agree": 1, "disagree": 0}, "mean_difference": 1.55, "mean_absolute_difference_as_percent_of_the_mean_size": 134.8, "mean_absolute_difference_in_changes_between_members_as_percent_of_their_mean_size": 56.5}}}, {"quantity": "log₁₀ K of binding, with no outer waters", "methods_and_checks": ["Single points in def2-TZVPD and SMD water, with any CCSD(T) in a local approximation (DLPNO) and near its basis limit, on B3LYP-D4's structures and vibrations of the lowest forms that a learned potential proposed, at 25 °C. Each species' form was chosen by ωB97M-V, allowing for outer waters, and so needn't be its lowest without them, or in another method. Against 553 binding constants that were measured, or follow from measured constants, ωB97M-V's values with no outer waters were 9.3 powers of ten off on average (185% of their mean size), with a mean error of +9.3. The other methods' average misses were: PBE0-D3(BJ) 10.0, r²SCAN-D4 10.1, LC-ωPBE-D3(BJ) 10.4, CCSD(T) 9.1 (on 188). Between like-charged cases that differ only in the ion or the ligand, the 2741 changes were off by 121% of their measured mean size, and 93% of the 1754 of a power of ten or more had the right sign. Within one oxidation state, the 2708 changes were off by 120% of their measured mean size, and 93% of the 1736 of a power of ten or more had the right sign. The check of ωB97M-V, whose marks were 2 powers of ten, 50% and 85%, was missed."], "members": [{"member": "n = 1", "note": "[Co(H₂O)₆]³⁺ + NO₃⁻ ⇌ [Co(NO₃)(H₂O)₅]²⁺ + H₂O.", "ωB97M-V": 5.6, "PBE0-D3(BJ)": 6.1, "r²SCAN-D4": 8.1, "LC-ωPBE-D3(BJ)": 5.3, "CCSD(T)": 7.8}, {"member": "n = 2", "note": "[Co(NO₃)(H₂O)₅]²⁺ + NO₃⁻ ⇌ [Co(NO₃)₂(H₂O)₄]⁺ + H₂O.", "ωB97M-V": 3.5, "PBE0-D3(BJ)": 3.7, "r²SCAN-D4": 5.6, "LC-ωPBE-D3(BJ)": 3.0, "CCSD(T)": 4.3}], "agreement": {"margin": 0.5, "all methods": {"on_each_member's_sign": {"agree": 2, "disagree": 0}, "on_each_pair's_order": {"agree": 1, "disagree": 0}}, "PBE0-D3(BJ) against ωB97M-V": {"on_each_member's_sign": {"agree": 2, "disagree": 0}, "on_each_pair's_order": {"agree": 1, "disagree": 0}, "mean_difference": 0.35, "mean_absolute_difference_as_percent_of_the_mean_size": 7.7, "mean_absolute_difference_in_changes_between_members_as_percent_of_their_mean_size": 14.3}, "r²SCAN-D4 against ωB97M-V": {"on_each_member's_sign": {"agree": 2, "disagree": 0}, "on_each_pair's_order": {"agree": 1, "disagree": 0}, "mean_difference": 2.3, "mean_absolute_difference_as_percent_of_the_mean_size": 50.5, "mean_absolute_difference_in_changes_between_members_as_percent_of_their_mean_size": 19.0}, "LC-ωPBE-D3(BJ) against ωB97M-V": {"on_each_member's_sign": {"agree": 2, "disagree": 0}, "on_each_pair's_order": {"agree": 1, "disagree": 0}, "mean_difference": -0.4, "mean_absolute_difference_as_percent_of_the_mean_size": 8.8, "mean_absolute_difference_in_changes_between_members_as_percent_of_their_mean_size": 9.5}, "CCSD(T) against ωB97M-V": {"on_each_member's_sign": {"agree": 2, "disagree": 0}, "on_each_pair's_order": {"agree": 1, "disagree": 0}, "mean_difference": 1.5, "mean_absolute_difference_as_percent_of_the_mean_size": 33.0, "mean_absolute_difference_in_changes_between_members_as_percent_of_their_mean_size": 66.7}}}, {"quantity": "the product's shortest bond from the centre to that ligand, in Å", "methods_and_checks": ["B3LYP-D4 in C-PCM water, with no outer waters. Each species' form was chosen by ωB97M-V, allowing for outer waters, and so needn't be its lowest without them, or in another method."], "members": [{"member": "n = 1", "note": "In [Co(NO₃)(H₂O)₅]²⁺.", "B3LYP-D4": 1.9}, {"member": "n = 2", "note": "In [Co(NO₃)₂(H₂O)₄]⁺.", "B3LYP-D4": 1.905}]}]}